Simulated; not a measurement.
{"formula": "LiU3O8", "space_group": "Amm2", "property": "magnetic ground state among collinear orders", "method": {"name": "r²SCAN+U (U = 1 eV on uranium)", "program": "dft", "known_error": "On oxides and halides of Ce and uranium we have tested it on only two measured magnets, which are too few to give its error."}, "notes": ["The moments are spins alone, and a site's is that within a sphere whose radius is about 0.4 of its atom's shortest bond.", "A label such as U1 counts that element's sites, in the structure's order.", "The values with spin–orbit coupling rest on a further run, with no atom moved and the spins started along c. All the others leave it out. A small change in an actinide's spin doesn't show that the coupling matters little.", "The moments on uranium are the spins alone, without the orbital moment, which opposes the spin and is usually as large or larger. The real moments on uranium, and their order, may be quite different, or they may vanish.", "In our tests on UO₂, CeO₂ and CeF₃, the gap in r²SCAN+U was about 1 to 3 eV too narrow (against the measured gaps in Chen and Kaltsoyannis, J. Phys. Chem. C 126, 11426, 2022; Lukens et al., Chemical Science, 2023; and Itoh et al., Journal of Luminescence, 2009).", "With spin–orbit coupling a gap in r²SCAN+U is usually too narrow, so it needn't be nearer the real one than the gap without."], "caution": "Some of these results are doubtful; see the notes after them.", "values": {"magnetic_order": "antiferromagnetic", "kind_of_order_is_decided_in_this_method": true, "net_moment_μB_per_formula_unit": 0.0, "site_moments_μB": {"U1": [0.91, -0.91], "U2": [0.9, -0.9], "O2": [0.04, -0.04]}, "with_spin_orbit": {"sizes_of_spin_moments_μB": {"U": 0.83}}, "without_it_on_the_same_k_points": {"sizes_of_spin_moments_μB": {"U": 0.9}}, "list_of_orders": [{"order": "the ground state's order (spins opposed in none of the U2–U2 pairs at 3.82 Å, all of the U1–U2 pairs at 3.84 Å, all at 4.16 Å, all of the U1–U1 pairs at 4.21 Å and all of the U2–U2 pairs at 4.21 Å)", "energy_meV_per_magnetic_atom": -7.9}, {"order": "spins opposed in all of the U2–U2 pairs at 3.82 Å, none of the U1–U2 pairs at 3.84 Å, all at 4.16 Å, all of the U1–U1 pairs at 4.21 Å and all of the U2–U2 pairs at 4.21 Å", "energy_meV_per_magnetic_atom": -7.7}, {"order": "spins opposed in all of the U2–U2 pairs at 3.82 Å, all of the U1–U2 pairs at 3.84 Å, none at 4.16 Å, all of the U1–U1 pairs at 4.21 Å and all of the U2–U2 pairs at 4.21 Å", "energy_meV_per_magnetic_atom": -5.8}, {"order": "parallel spins", "energy_meV_per_magnetic_atom": 0}]}, "structure": {"cell": {"a": 4.208, "b": 11.951, "c": 6.843}, "sites": [["Li", "2a", 0, 0, 0], ["U", "2b", 0.5, 0, 0.3531], ["U", "4e", 0.5, 0.1786, 0.8751], ["O", "2a", 0, 0, 0.3031], ["O", "2b", 0.5, 0, 0.961], ["O", "4d", 0, 0.1587, 0.888], ["O", "4e", 0.5, 0.1261, 0.5761], ["O", "4e", 0.5, 0.1673, 0.2026]], "relaxed_in": "r²SCAN+U (U = 1 eV on uranium)", "starting_structure": "a calculated one from the Materials Project"}, "ground_state": {"method": "r²SCAN+U", "program": "dft", "energy_above_hull_meV_per_atom": 2}, "notes_on_the_results": {"notes": ["By their coarse meshes of k-points, the list's energies can be several meV off.", "Spins are parallel out to 3.82 Å, and opposed in all of the U1–U2 pairs at 3.84 Å and in all at 3.91 Å. The pairs that O bridges at over 140° are U–O–U at 4.16 Å (152°) and 4.21 Å (162 to 166°), all opposed; and U–O–U at 4.27 Å (149°), all parallel.", "This is the lowest state found from ten collinear starts. The list's distances and energies, per U, are from rougher runs with fewer k-points, on the structure relaxed from parallel spins. With the full k-points, and relaxed only where that promised a gain, this state lies 7.9 meV per U below parallel spins. Relaxing this order promised next to no gain, so its structure is the one to which the parallel start relaxed. The list leaves out further states, from −4.5 up.", "The electrons with a U may settle in several states, and this is the lowest that a search found in this cell."]}}